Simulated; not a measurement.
{"formula": "VMnP", "space_group": "Pnma", "property": "altermagnetism and spin splitting", "method": {"name": "r²SCAN", "program": "The DFT code and BoltzTraP2 26.3.1", "known_error": "Its classing of a given order agreed with a second analysis for all 137 antiferromagnets in our tests, and r²SCAN overstated the largest splitting by 40% in the one metal that we set against photoemission (Yang et al., arXiv:2405.12575)."}, "notes": ["The remaining notes are on the crystal's structure and ground state.", "r²SCAN can give a metal moments that are too large, or that the real one lacks, and can choose the wrong order."], "values": {"is_altermagnet": true, "largest_spin_moment_within_a_sphere_μB": 2.21, "wave_type": "d", "mean_splitting_in_the_top_1_eV_of_filled_states_eV": 0.084, "mean_splitting_in_the_bottom_1_eV_of_empty_states_eV": 0.046, "largest_splitting_in_those_filled_states_eV": 0.406, "largest_spin_polarisation_of_a_current_percent": 20, "is_clearly_below_other_sorts_of_order": null, "best_other_order_less_best_altermagnet_meV_per_magnetic_atom": 11}, "structure": {"cell": {"a": 5.968, "b": 3.367, "c": 7.138}, "sites": [["V", "4c", 0.0355, 0.25, 0.1641], ["Mn", "4c", 0.1417, 0.25, 0.5618], ["P", "4c", 0.2584, 0.25, 0.8649]], "relaxed_in": "r²SCAN", "starting_structure": "a calculated one from the Open Quantum Materials Database"}, "ground_state": {"method": "r²SCAN", "program": "dft", "energy_above_hull_meV_per_atom": 0, "magnetic_order": "antiferromagnetic"}, "notes_on_the_results": {"notes": ["In the calculated order, spins are parallel out to 3.37 Å, and opposed in all of the Mn–Mn pairs at 4.02 Å and in all at 4.15 Å. The real crystal's pattern can be another.", "It is an altermagnet, of d-wave type. No translation or inversion takes one spin's atoms to the other's, but a twofold screw rotation does. So the two spins' bands are split, with a sign that changes across two surfaces through Γ. Of the orders that were searched, the best that isn't an altermagnet lies 11 meV per Mn higher. That compares the best order of each sort on the structure and k-points of the search's rougher runs, and so leaves out what each gains by relaxing. An order that alternates from cell to cell is no altermagnet. For each of the 7 distinct ways to double the cell, the one that is most like this order was also run, with no atom moved from this order's own relaxed structure. The lowest of those, which alternates across the (100) planes, lies 12 meV per Mn higher. The energy that is given for the best other order counts the lowest of the doubled cells too.", "The splittings leave out spin–orbit coupling, and are between each band and the same band of the other spin at its k-point. A mean splitting is over a mesh of 1,009 k-points that is skewed to keep off the planes where symmetry allows no splitting. The largest splitting found in the top 1 eV of the filled states is 0.41 eV, between −0.30 and +0.10 eV from the Fermi level, at a point near k = (0.31, 0.27, 0.36). Bands are paired in order of energy, which understates a splitting where they cross. By BoltzTraP2, at 300 K and with one relaxation time for both spins, a current is polarised by up to 20%, one way roughly along [1 0 1] and the other way roughly along [1 0 −1]. Here k is in the reciprocal axes of the conventional cell."]}, "run_times": {"this_property": ["r²SCAN single point with band energies (12 atoms, 600 k-points, bands at 504 k-points, spin-polarised): 36 s on 16 vCPUs (AMD EPYC).", "BoltzTraP2, band interpolation and Boltzmann transport for one spin (12 atoms, 8 bands, 399 irreducible k-points): 3 s on 16 vCPUs (AMD EPYC).", "r²SCAN single point, 8 runs (spin-polarised): from 13 s (12 atoms, 320 k-points) to 40 s (24 atoms, 160 k-points) on 16 vCPUs (AMD EPYC), summing to 3.5 min.", "Together these used 66 vCPU-minutes."]}}